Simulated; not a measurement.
{"material": "amorphous In₀.₆Zn₀.₄O₁.₃ on GaN", "family": "amorphous insulators on GaN and silicon carbide", "design": {"channel": "GaN", "host": "In", "guest": "Zn", "share": 0.4, "nitrogen": 0}, "what": "one cell of amorphous In₀.₆Zn₀.₄O₁.₃", "formula": "In32Zn21O69", "method": "Quenched from the melt with the learned potential PET-MAD, which also gave the vibrations, and relaxed with its cell in r²SCAN (our DFT code). The gap with vibrations is from one snapshot, so its difference from the gap at rest is noisy. A gap is at Γ. It passes over one filled level for every 20 anions, and up to as many empty ones that are spread over fewer than ten atoms. The optical permittivity is from r²SCAN in VASP.", "check_against_measurements": {"summary": "Barriers for holes were compared with 18 photoemission values from three groups, mostly of simple oxides on GaN. A change of insulator within one group's values was 0.63 eV off, against 1.03 eV for predicting no change, but among the metal oxides alone it was hardly better than predicting no change. Barriers for electrons failed the same check (1.6 eV off, no better than no change), and oxynitrides, the interface's own dipole and the other properties are unchecked.", "properties": {"barrier for holes": {"bar": "missed, with an error in a change of 0.63 eV, where 0.5 was allowed and predicting no change gives 1.03", "least_change_taken_as_resolved": "0.65 eV"}}, "failed": {"barrier for electrons": "an error in a change of 1.63 eV, against a bar of 0.50 and 1.60 for predicting no change"}}, "known_limit": "Against 12 measured cases on GaN and SiC, ten of this method's conduction edges were within about 0.8 eV, as often high as low. MgO's was about 3 eV too low, and that of an oxide of Al and Ti 1.5 eV too high. So a change in the barrier for electrons between insulators was no better than predicting none.", "caveats": ["By our own rule, a cell is partly crystallised if its cations' strongest Bragg peak is over half a perfect crystal's. Glassy ones have 0.15 to 0.4 of it, and some lie between.", "The hybrid's gaps of these glasses can miss those of real films by about 2 eV either way. Silica's is 9.9 eV against a measured 8.9 (Afanas'ev and Stesmans, 2000), and MgO's barriers on GaN are 2.3 eV for holes and 0.1 for electrons, against a measured 1.2 and 2.8 (Supardan and colleagues, 2019)."], "quench_ps": 14.1, "partly_crystallised": false, "density_g_cm3": 6.283, "optical_permittivity_zz": 4.824, "gap_ev": {"r2scan": 0.974, "hse06": 2.019, "dielectric_dependent_pbe0": 2.347, "dielectric_dependent_pbe0_with_vibrations": 2.19}, "cations": {"In": {"anions_around": 5.469, "median_bond_angstrom": 2.168}, "Zn": {"anions_around": 4.143, "median_bond_angstrom": 1.986}}, "largest_force_left_ev_angstrom": 0.046, "structure_from_learned_potential": {"lattice_angstrom": [[11.789, 0.0, 0.0], [0.0, 11.789, 0.0], [0.0, 0.0, 11.789]], "sites_fractional": [["Zn", 0.6356, 0.3412, 0.7023], ["O", 0.0589, 0.3108, 0.5966], ["O", 0.1032, 0.0293, 0.6921], ["O", 0.9017, 0.2676, 0.7651], ["O", 0.5293, 0.4534, 0.6239], ["O", 0.3036, 0.3784, 0.4714], ["O", 0.8872, 0.5283, 0.5289], ["Zn", 0.777, 0.1545, 0.7708], ["O", 0.9326, 0.8033, 0.7195], ["Zn", 0.5855, 0.4186, 0.4788], ["O", 0.8101, 0.9924, 0.7836], ["O", 0.2545, 0.4784, 0.7052], ["O", 0.421, 0.2774, 0.0171], ["O", 0.3813, 0.6989, 0.6058], ["In", 0.8078, 0.4584, 0.3841], ["O", 0.5425, 0.1237, 0.4318], ["In", 0.0103, 0.6787, 0.5921], ["In", 0.9102, 0.4181, 0.6683], ["Zn", 0.0828, 0.5224, 0.3419], ["Zn", 0.6132, 0.578, 0.7074], ["O", 0.747, 0.1802, 0.9387], ["Zn", 0.7719, 0.6656, 0.5163], ["Zn", 0.5416, 0.7195, 0.8924], ["In", 0.3722, 0.4574, 0.3184], ["In", 0.3967, 0.1389, 0.1306], ["Zn", 0.9457, 0.9798, 0.687], ["In", 0.3819, 0.3599, 0.6845], ["O", 0.8823, 0.8208, 0.2037], ["O", 0.2184, 0.0928, 0.4947], ["In", 0.8147, 0.0128, 0.9718], ["In", 0.461, 0.7066, 0.1678], ["In", 0.5641, 0.2009, 0.9261], ["Zn", 0.8791, 0.9195, 0.4641], ["O", 0.0983, 0.3425, 0.8756], ["Zn", 0.1718, 0.4284, 0.5591], ["Zn", 0.5641, 0.677, 0.386], ["In", 0.7444, 0.7699, 0.1064], ["O", 0.2135, 0.8245, 0.3532], ["O", 0.6283, 0.4319, 0.9975], ["O", 0.6666, 0.5613, 0.4345], ["Zn", 0.8013, 0.1765, 0.491], ["O", 0.1522, 0.8962, 0.1314], ["In", 0.5087, 0.8183, 0.6114], ["O", 0.0819, 0.6086, 0.9963], ["Zn", 0.186, 0.7625, 0.985], ["O", 0.8979, 0.7592, 0.4812], ["In", 0.4582, 0.4554, 0.9593], ["O", 0.3955, 0.6314, 0.3472], ["O", 0.5642, 0.7809, 0.0376], ["O", 0.0929, 0.8769, 0.9106], ["In", 0.2925, 0.0742, 0.6614], ["In", 0.0752, 0.206, 0.7481], ["O", 0.6925, 0.6588, 0.8422], ["In", 0.3701, 0.2109, 0.4316], ["In", 0.0473, 0.8068, 0.2558], ["O", 0.6266, 0.6757, 0.2293], ["O", 0.7384, 0.958, 0.3827], ["O", 0.2126, 0.4378, 0.2379], ["O", 0.0091, 0.9496, 0.3592], ["In", 0.6424, 0.5094, 0.1574], ["O", 0.1479, 0.8077, 0.5776], ["O", 0.82, 0.8284, 0.9458], ["In", 0.5648, 0.9687, 0.3438], ["In", 0.0922, 0.0241, 0.0238], ["O", 0.5075, 0.3346, 0.8156], ["O", 0.7269, 0.3819, 0.2352], ["O", 0.7255, 0.3213, 0.4586], ["O", 0.7904, 0.5982, 0.082], ["In", 0.1544, 0.2614, 0.214], ["In", 0.9547, 0.5292, 0.1104], ["Zn", 0.147, 0.9438, 0.4572], ["O", 0.8095, 0.167, 0.3072], ["O", 0.0457, 0.2399, 0.3458], ["O", 0.0103, 0.3123, 0.1164], ["O", 0.2989, 0.7173, 0.0972], ["Zn", 0.4632, 0.9726, 0.839], ["O", 0.3104, 0.1976, 0.2696], ["O", 0.7445, 0.4573, 0.7373], ["In", 0.2199, 0.56, 0.1096], ["O", 0.2766, 0.4619, 0.966], ["Zn", 0.2881, 0.8735, 0.2143], ["O", 0.5586, 0.8473, 0.7858], ["O", 0.4117, 0.2088, 0.603], ["Zn", 0.06, 0.1684, 0.4884], ["O", 0.7005, 0.2019, 0.6357], ["O", 0.0103, 0.1205, 0.8994], ["O", 0.5024, 0.346, 0.3552], ["Zn", 0.914, 0.2772, 0.2472], ["O", 0.5276, 0.8231, 0.4358], ["In", 0.176, 0.8588, 0.7474], ["O", 0.3073, 0.9608, 0.7993], ["O", 0.946, 0.4587, 0.2789], ["In", 0.2739, 0.704, 0.4688], ["O", 0.2142, 0.1568, 0.0654], ["In", 0.6404, 0.2355, 0.3029], ["O", 0.9051, 0.4452, 0.9592], ["O", 0.4691, 0.0485, 0.9932], ["O", 0.1392, 0.5791, 0.4836], ["O", 0.5651, 0.091, 0.7889], ["O", 0.0799, 0.6344, 0.2178], ["O", 0.5553, 0.1088, 0.2085], ["O", 0.4364, 0.9776, 0.5991], ["O", 0.9328, 0.0541, 0.0992], ["In", 0.7574, 0.5143, 0.91], ["In", 0.7447, 0.8166, 0.7706], ["In", 0.9389, 0.2746, 0.9551], ["In", 0.253, 0.2788, 0.9375], ["O", 0.2613, 0.2215, 0.7683], ["In", 0.5571, 0.1038, 0.6123], ["O", 0.7134, 0.9539, 0.1123], ["O", 0.0097, 0.556, 0.7243], ["Zn", 0.9613, 0.7903, 0.8823], ["O", 0.4478, 0.8936, 0.2147], ["O", 0.4698, 0.5867, 0.8328], ["Zn", 0.3378, 0.6235, 0.7417], ["Zn", 0.5532, 0.9459, 0.0862], ["In", 0.8459, 0.9973, 0.2436], ["O", 0.4538, 0.5203, 0.1426], ["O", 0.6672, 0.7229, 0.6274], ["In", 0.1328, 0.5194, 0.8448], ["O", 0.9164, 0.0731, 0.5442], ["O", 0.215, 0.6976, 0.8246]]}, "structure_after_r2scan": {"lattice_angstrom": [[11.683, -0.203, -0.038], [-0.203, 11.485, -0.126], [-0.038, -0.126, 12.122]], "sites_fractional": [["Zn", 0.6297, 0.3366, 0.7023], ["O", 0.0524, 0.3061, 0.5951], ["O", 0.0999, 0.0305, 0.6919], ["O", 0.8964, 0.2617, 0.7652], ["O", 0.5283, 0.4493, 0.6253], ["O", 0.2936, 0.3748, 0.4666], ["O", 0.8829, 0.5257, 0.5329], ["Zn", 0.7611, 0.1467, 0.7716], ["O", 0.9649, 0.7989, 0.738], ["Zn", 0.579, 0.42, 0.4814], ["O", 0.8084, 0.9852, 0.7786], ["O", 0.2488, 0.4758, 0.7028], ["O", 0.4164, 0.284, 0.0138], ["O", 0.389, 0.6865, 0.5983], ["In", 0.8036, 0.463, 0.3842], ["O", 0.5344, 0.1211, 0.4299], ["In", 0.0146, 0.6761, 0.5942], ["In", 0.9039, 0.4101, 0.6649], ["Zn", 0.0859, 0.5237, 0.3352], ["Zn", 0.6084, 0.5751, 0.7166], ["O", 0.7551, 0.1793, 0.941], ["Zn", 0.7684, 0.6613, 0.5296], ["Zn", 0.5384, 0.7275, 0.8952], ["In", 0.3636, 0.4548, 0.3246], ["In", 0.3962, 0.1468, 0.1268], ["Zn", 0.9406, 0.9747, 0.6826], ["In", 0.3768, 0.3585, 0.6886], ["O", 0.8859, 0.8179, 0.2006], ["O", 0.2159, 0.092, 0.4955], ["In", 0.8333, 0.0136, 0.9693], ["In", 0.4659, 0.7082, 0.1652], ["In", 0.5713, 0.217, 0.9314], ["Zn", 0.8755, 0.9201, 0.461], ["O", 0.0951, 0.3372, 0.8758], ["Zn", 0.167, 0.4285, 0.5574], ["Zn", 0.567, 0.6792, 0.3794], ["In", 0.7472, 0.7699, 0.1], ["O", 0.2159, 0.8218, 0.3529], ["O", 0.6269, 0.4102, 0.9942], ["O", 0.6644, 0.5641, 0.4352], ["Zn", 0.8006, 0.177, 0.4887], ["O", 0.1592, 0.9187, 0.1505], ["In", 0.5155, 0.8155, 0.6189], ["O", 0.0709, 0.6238, 0.9842], ["Zn", 0.2153, 0.7668, 0.9706], ["O", 0.8942, 0.7654, 0.5052], ["In", 0.4561, 0.4623, 0.9547], ["O", 0.3949, 0.633, 0.3394], ["O", 0.5671, 0.7855, 0.0387], ["O", 0.1061, 0.8757, 0.9243], ["In", 0.2886, 0.0705, 0.6599], ["In", 0.0675, 0.2047, 0.7462], ["O", 0.6888, 0.6551, 0.854], ["In", 0.3611, 0.2056, 0.4301], ["In", 0.0525, 0.812, 0.2505], ["O", 0.631, 0.676, 0.2283], ["O", 0.7388, 0.9526, 0.3734], ["O", 0.2125, 0.4405, 0.2307], ["O", 0.0086, 0.9478, 0.3626], ["In", 0.6391, 0.5031, 0.1531], ["O", 0.1568, 0.8084, 0.5778], ["O", 0.838, 0.825, 0.9472], ["In", 0.5641, 0.9632, 0.348], ["In", 0.0942, 0.023, 0.0288], ["O", 0.5009, 0.3401, 0.8156], ["O", 0.722, 0.3817, 0.2361], ["O", 0.7196, 0.3215, 0.4567], ["O", 0.7861, 0.5915, 0.0787], ["In", 0.1513, 0.2591, 0.209], ["In", 0.9504, 0.5232, 0.1102], ["Zn", 0.1444, 0.9367, 0.4598], ["O", 0.8084, 0.1687, 0.3106], ["O", 0.0479, 0.2423, 0.3419], ["O", 0.0056, 0.3236, 0.116], ["O", 0.3012, 0.7253, 0.096], ["Zn", 0.465, 0.9815, 0.8383], ["O", 0.3082, 0.1961, 0.2664], ["O", 0.7435, 0.4554, 0.7398], ["In", 0.2143, 0.5648, 0.1048], ["O", 0.2698, 0.4704, 0.9636], ["Zn", 0.2943, 0.8788, 0.2204], ["O", 0.5612, 0.8519, 0.7898], ["O", 0.408, 0.2095, 0.5988], ["Zn", 0.0569, 0.168, 0.481], ["O", 0.7032, 0.2011, 0.6308], ["O", 0.0002, 0.1086, 0.9029], ["O", 0.4974, 0.3485, 0.355], ["Zn", 0.9131, 0.2812, 0.2482], ["O", 0.5317, 0.8213, 0.4471], ["In", 0.1573, 0.8605, 0.7523], ["O", 0.3062, 0.96, 0.7946], ["O", 0.9401, 0.4638, 0.2807], ["In", 0.2794, 0.7074, 0.4679], ["O", 0.2135, 0.1641, 0.0625], ["In", 0.6369, 0.2348, 0.3072], ["O", 0.9079, 0.4465, 0.9542], ["O", 0.4755, 0.0544, 0.9928], ["O", 0.1384, 0.5782, 0.4778], ["O", 0.5707, 0.1081, 0.7875], ["O", 0.0796, 0.6323, 0.2079], ["O", 0.5527, 0.1104, 0.205], ["O", 0.435, 0.9724, 0.6029], ["O", 0.9419, 0.0648, 0.1084], ["In", 0.7555, 0.5055, 0.91], ["In", 0.7541, 0.8091, 0.783], ["In", 0.9345, 0.271, 0.9549], ["In", 0.2517, 0.279, 0.933], ["O", 0.2578, 0.2215, 0.7667], ["In", 0.5529, 0.1067, 0.609], ["O", 0.7251, 0.958, 0.1057], ["O", 0.0126, 0.5494, 0.7191], ["Zn", 0.9809, 0.7553, 0.9054], ["O", 0.4559, 0.89, 0.2191], ["O", 0.4646, 0.5902, 0.8302], ["Zn", 0.3359, 0.6267, 0.7334], ["Zn", 0.5625, 0.9602, 0.0906], ["In", 0.8491, 0.999, 0.2417], ["O", 0.4584, 0.5249, 0.1262], ["O", 0.6711, 0.7201, 0.6423], ["In", 0.1295, 0.5191, 0.8431], ["O", 0.9142, 0.0736, 0.5435], ["O", 0.2177, 0.6984, 0.8192]]}, "run_times": ["r²SCAN and HSE06 on the channel's crystal in our DFT code (4 atoms): 11 s on 16 vCPUs (Intel Xeon).", "melt, quench and vibrations of the glass with PET-MAD, 6 runs (122 atoms): 1,154 to 4,194 s each on 4 vCPUs (AMD EPYC, Intel Xeon).", "r²SCAN relaxation of the glass in our DFT code, 6 runs (122 atoms): 116 to 1,095 s each on 16 vCPUs (AMD EPYC, Intel Xeon).", "levels of the glass in our DFT code, once with HSE06 and twice with dielectric-dependent PBE0, 6 runs (122 atoms): 378 to 1,961 s each on 16 vCPUs (AMD EPYC, Intel Xeon).", "melt and quench of the insulator on the channel with PET-MAD, 10 runs (308 atoms): 1,093 to 2,309 s each on 16 vCPUs (AMD EPYC, Intel Xeon).", "r²SCAN relaxation of the stack in our DFT code, 10 runs (398 atoms): 388 to 979 s each on 16 vCPUs (AMD EPYC, Intel Xeon)."]}